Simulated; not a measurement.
{"property": "XPS core-level shifts at a defect", "host": "zircon, ZrSiO₄", "formula": "ZrSiO4", "space_group": "I4_1/amd", "defect": "N on a site of O", "symbol": "N_O(-1)", "charge": -1, "series": ["Core-level shifts of the host's atoms around a guest on a site of O in zircon, ZrSiO₄"], "method": "Every value is calculated by DFT, and not measured, in the plane-wave PAW program VASP 6.6.1. The cell has 180 sites, on a lattice from r²SCAN in our DFT code, with one mean-value k-point, a cutoff of 410 eV and the PAW files N, O, Si_GW and Zr_sv. The start is the lowest state of this charge in an earlier search of many sites, shapes and spins, in r²SCAN and HSE06. Its relaxation is in the meta-GGA r²SCAN, as a closed shell. That state's bonds, charges and core levels are used to choose at most three atoms, within 5.5 Å of the defect. On that structure, r²SCAN, the screened hybrid HSE06 and the GGA PBEsol give each one's binding energy as the difference of two total energies (ΔSCF), without and with a whole core hole. Its electron leaves the cell, the valence electrons relax, and the atoms and the other core electrons are held. The hole has no spin, and there is no spin–orbit coupling. Such an energy holds a constant of the PAW file, so only its shift is given, from a reference in the same supercell. Our own code aligns each cell with the perfect one by its far atoms' core levels, and takes out the potential of a charged defect's images, as Kumagai and Oba's point charges (Phys. Rev. B 89, 195205) in the crystal's calculated static permittivity. Bader charges are from critic2, with the smooth valence density summed in the whole density's basins, so they can differ from all-electron ones. The warm-ups start from neutral atoms' density, which in a charged cell draws a harmless warning from VASP's mixer (BRMIX).", "definitions": "A positive shift is to a higher binding energy. It's that between two peaks of one sample, with one Fermi level, in the limit of few defects. A defect that moves the Fermi level also moves all the peaks together, which isn't counted. A charged defect's own potential is counted, with no screening by free carriers or by a nearby defect of the other sign. The initial-state part is from the Kohn–Sham core level in the ground state, and the screening part is the rest, which is negative where the electrons screen the hole better than at the reference. The final state is the one that an SCF with a closed shell reached, and there are no satellites, widths or intensities. Few atoms lie beside a dilute defect, so a shift doesn't show that its peak could be seen. A small v is a vacancy.", "lab_check": "This method missed its lab check, whose mark was a mean miss of 25%. On 36 shifts of a host's atom with one or two known bonds changed, r²SCAN's mean miss was 0.63 eV, or 56% of the measured shifts' mean size (59% in HSE06 and 52% in PBEsol). Of the 34 that were measured at 0.3 eV or more, it gave 33 the right sign and 1 almost no shift, but it gave the smaller shift of Si–H in silicon the wrong sign. All are lines of O, C, Si, Ge or As, so no metal's line was checked, and none was measured at a lone defect in a bulk crystal. They are of the same bond at a surface, at an interface or in a film, where its strain, screening and charge differ. Our shift was too large in 13 of the 14 where our defect was charged (mostly O–H), and too small in 15 of the 22 where it was neutral. On 6 shifts between two forms of a guest, mostly in heavily doped or implanted samples, r²SCAN's mean miss was 2.55 eV (89%), with every sign right. Most of that miss is from two shifts in SiO₂ between forms of opposite charge, which it made about 2.5 times too large.", "known_error": "In our tests in r²SCAN, a cell about twice as large moved 35 shifts at 16 charged defects by a mean 0.02 eV (1.5% of their mean size) and at most 0.08, and 12 shifts at 6 neutral ones by a mean 0.04 eV (6%) and at most 0.15, at a deep defect in silicon. A cutoff of 600 eV with harder PAW files for the light elements moved 20 shifts by a mean 0.01 eV (0.7%). Like atoms' core levels in the perfect cells differ by up to 0.04 eV, and mostly by under 0.01, so a shift of under 0.1 eV means little. Searching 61 defects again, with three times the random moves, found a lower state at 7 of their 183 stable charges (4%).", "notes": ["N's own line isn't given, as this defect is the reference for N's other forms in this crystal.", "In our tests on a few gas molecules, the frozen core of this PAW file for Si made Si 2p shifts about 10% larger than all-electron ΔSCF's in PySCF with bonds to F or Cl, and about 20% with bonds to O."], "lines": [{"line": "Si 2p", "atom": "Si2", "which": "the Si whose bonds the defect changes most, or one of several such, which is on or near a site of its own, 1.7 Å from the nearest part of the defect", "neighbours_in_r²SCAN": "3 O at 1.64 to 1.65 Å and 1 N at 1.65 Å", "Bader_charge_in_r²SCAN_e": 3.14, "against": "the line of Si in the perfect crystal", "shift_eV": {"r²SCAN": -1.14, "HSE06": -1.16, "PBEsol": -1.07}, "agreement_between_methods": "The three methods agree on the sign. They span 0.09 eV, or 8% of their mean size.", "parts_in_r²SCAN_eV": {"initial_state": -0.93, "screening": -0.21}, "alignment_and_images_included_in_r²SCAN_eV": -0.25, "reference_sites_in_r²SCAN": [{"neighbours": "4 O at 1.62 Å", "Bader_charge_e": 3.19}]}, {"line": "O 1s", "atom": "O5", "which": "of the O at and around the defect, the one with the largest initial-state shift, which is on or near a site of its own, 2.5 Å from the nearest part of the defect", "neighbours_in_r²SCAN": "1 Si at 1.64 Å and 2 Zr at 2.08 to 2.32 Å", "Bader_charge_in_r²SCAN_e": -1.48, "against": "the line of O in the perfect crystal", "shift_eV": {"r²SCAN": -0.63, "HSE06": -0.66, "PBEsol": -0.61}, "agreement_between_methods": "The three methods agree on the sign. They span 0.05 eV, or 8% of their mean size.", "parts_in_r²SCAN_eV": {"initial_state": -0.53, "screening": -0.1}, "alignment_and_images_included_in_r²SCAN_eV": -0.24, "reference_sites_in_r²SCAN": [{"neighbours": "1 Si at 1.62 Å and 2 Zr at 2.13 to 2.28 Å", "Bader_charge_e": -1.48}]}, {"line": "Zr 3d", "atom": "Zr3", "which": "the Zr whose bonds the defect changes most, or one of several such, which is on or near a site of its own, 2.0 Å from the nearest part of the defect", "neighbours_in_r²SCAN": "1 N at 2.03 Å and 7 O at 2.15 to 2.35 Å", "Bader_charge_in_r²SCAN_e": 2.67, "against": "the line of Zr in the perfect crystal", "shift_eV": {"r²SCAN": -1.13, "HSE06": -1.18, "PBEsol": -1.06}, "agreement_between_methods": "The three methods agree on the sign. They span 0.12 eV, or 11% of their mean size.", "parts_in_r²SCAN_eV": {"initial_state": -1.0, "screening": -0.13}, "alignment_and_images_included_in_r²SCAN_eV": -0.25, "reference_sites_in_r²SCAN": [{"neighbours": "8 O at 2.13 to 2.28 Å", "Bader_charge_e": 2.75}]}], "structure_in_r²SCAN": {"shape": "One N lies on a 3-fold site of O, with 1 Si at 1.65 Å and 2 Zr at 2.03 to 2.15 Å.", "largest_force_eV_per_Å": 0.02, "nearest_and_most_shifted_atoms": {"columns": "atom, x, y and z (Å from the defect's middle), Bader charge (e), and initial-state shift (eV; O 1s, Si 2p and Zr 3d) from its own site in the perfect crystal, or for one of the defect's own atoms from its reference", "rows": ["N1 0.000 0.000 0.000 -1.87 –", "Si2 0.001 1.218 -1.115 +3.14 -0.93", "Zr3 0.000 -1.996 0.389 +2.67 -1.00", "Zr4 0.000 1.177 1.802 +2.69 -0.79", "O5 0.000 2.503 -0.097 -1.48 -0.53", "O6 0.000 -0.873 2.365 -1.49 -0.45", "O7 -1.215 1.264 -2.224 -1.48 -0.39", "O8 1.216 1.263 -2.225 -1.48 -0.38", "O9 -2.125 1.267 1.471 -1.49 -0.35", "O10 2.126 1.268 1.472 -1.49 -0.35", "O11 -1.233 -2.106 -1.567 -1.49 -0.38", "O12 1.234 -2.106 -1.567 -1.49 -0.38", "O13 2.109 -2.097 0.802 -1.49 -0.35", "O14 -2.109 -2.098 0.800 -1.49 -0.35", "Si15 0.000 -2.084 -2.616 +3.19 -0.29", "O16 3.310 0.015 -0.698 -1.49 -0.23", "O17 -0.001 -4.180 -0.043 -1.50 -0.52", "O18 1.233 1.219 3.807 -1.49 -0.41", "O19 -1.234 1.220 3.809 -1.49 -0.41"]}, "primitive_cell_Å": ["3.3114 3.3114 2.9940", "-3.3114 -3.3114 2.9940", "3.3114 -3.3114 -2.9940"], "supercell_matrix": [[-3, -2, -2], [2, 0, -1], [0, -1, 2]], "nearest_image_Å": 13.8}, "run_times": ["r²SCAN relaxation in VASP, with core levels and a triplet's single point (180 atoms): 1,590 s on 16 vCPUs (AMD EPYC).", "r²SCAN relaxation of the perfect cell in VASP, with core levels (180 atoms): 726 s on 16 vCPUs (AMD EPYC).", "r²SCAN single point in VASP, and its Bader charges in critic2, 2 runs (180 atoms): 317 to 892 s each on 16 vCPUs (AMD EPYC, Intel Xeon).", "r²SCAN single points without a core hole and with each, in VASP, from a semilocal warm-up, 4 runs (180 atoms): 454 to 1,526 s each on 16 vCPUs (AMD EPYC).", "HSE06 single point without a core hole, in VASP, from a semilocal warm-up, 2 runs (180 atoms): 1,275 to 1,585 s each on 16 vCPUs (AMD EPYC).", "HSE06 single point with a core hole, in VASP, from a semilocal warm-up, 6 runs (180 atoms): 1,510 to 2,363 s each on 16 vCPUs (AMD EPYC).", "PBEsol single points without a core hole and with each, in VASP, from a semilocal warm-up, 4 runs (180 atoms): 409 to 1,038 s each on 16 vCPUs (AMD EPYC).", "PBEsol single point without a core hole, in VASP, from a semilocal warm-up (180 atoms): 254 s on 16 vCPUs (AMD EPYC)."]}